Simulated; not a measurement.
{"material": "amorphous Al₄₃Ti₃₆Hf₂₁ oxide", "nominal_atomic_percent": {"Al": 15.44, "Hf": 7.54, "O": 64.09, "Ti": 12.93}, "how_its_cells_were_made": "The learned potential PET-MAD-S 1.6 cooled 6 melts of about 101 atoms (starting temperature 3200 to 4400 K) at 71 to 210 K/ps, with its pressure corrected to DFT's, to 45% of their starting temperature, and then to 300 K in a few ps. VASP, in r²SCAN+rVV10 without spin, then relaxed each glass's atoms and volume at 0 K. Springs kept the hot anions from pairing. So fast a quench leaves more disorder than a real glass has, and the composition may really crystallise or unmix.", "cell": "Number 4 of 6. One cell's values scatter about the glass's.", "atoms_in_the_cell": {"Al": 16, "Hf": 7, "O": 64, "Ti": 13}, "structure": {"method": "A learned potential's quench, last relaxed in r²SCAN+rVV10 by our DFT code.", "cubic_cell_side_angstrom": 10.311, "positions_angstrom": {"Al": [[1.39, 7.3, 0.41], [7.12, 8.46, 9.14], [7.93, 5.81, 0.29], [4.0, 1.8, 0.63], [4.44, 8.26, 7.98], [9.04, 2.48, 8.18], [2.03, 9.93, 7.21], [9.27, 3.04, 0.56], [5.2, 0.91, 6.72], [9.75, 8.33, 9.17], [0.16, 4.97, 2.08], [1.53, 2.37, 8.8], [6.31, 3.25, 8.97], [4.38, 5.14, 7.12], [4.69, 0.66, 3.78], [9.25, 9.85, 6.95]], "Hf": [[3.95, 6.66, 1.8], [5.7, 3.96, 1.91], [4.55, 8.17, 5.09], [6.89, 3.24, 5.62], [1.31, 6.92, 7.19], [1.9, 2.48, 2.73], [9.95, 4.64, 5.48]], "O": [[7.62, 3.03, 1.6], [7.87, 2.38, 9.48], [2.5, 8.49, 6.04], [9.52, 1.27, 7.02], [6.99, 5.68, 1.84], [1.57, 3.08, 7.23], [4.03, 0.32, 9.92], [7.39, 0.68, 2.77], [7.23, 4.95, 9.16], [1.16, 8.87, 2.72], [3.68, 4.15, 5.73], [3.19, 1.82, 4.17], [1.55, 0.62, 8.67], [6.44, 4.0, 3.82], [6.22, 2.15, 7.47], [0.32, 8.85, 7.48], [8.75, 2.75, 4.78], [2.8, 8.78, 8.44], [9.23, 1.09, 0.89], [5.61, 2.52, 0.23], [1.51, 5.62, 5.58], [8.45, 9.43, 8.45], [0.5, 9.07, 0.16], [3.49, 9.66, 4.09], [8.33, 7.46, 10.05], [1.23, 0.37, 5.74], [4.35, 5.11, 3.04], [3.43, 1.11, 6.88], [8.57, 3.73, 7.06], [0.95, 2.93, 4.83], [0.24, 3.18, 1.84], [2.82, 2.9, 9.86], [0.36, 7.97, 4.87], [3.73, 2.96, 1.92], [5.63, 1.56, 5.09], [2.95, 8.33, 0.74], [8.74, 10.06, 5.23], [5.35, 8.06, 1.9], [4.85, 0.6, 1.96], [2.77, 5.6, 8.15], [9.33, 4.86, 0.65], [0.64, 6.98, 9.16], [5.16, 9.44, 6.84], [9.76, 6.03, 7.01], [10.29, 2.86, 9.37], [4.73, 4.11, 8.55], [8.09, 7.61, 3.81], [1.81, 4.61, 3.04], [7.18, 7.33, 7.65], [0.4, 6.73, 1.75], [1.95, 0.87, 1.19], [9.08, 9.14, 2.38], [5.38, 8.18, 9.43], [7.99, 5.32, 5.38], [6.11, 4.8, 6.69], [4.42, 6.92, 6.82], [9.65, 5.51, 3.6], [5.77, 6.72, 4.47], [6.79, 9.91, 0.17], [0.46, 0.87, 3.39], [3.14, 7.09, 3.79], [4.82, 5.28, 0.52], [5.91, 9.46, 4.25], [2.43, 5.84, 0.59]], "Ti": [[0.1, 10.22, 1.75], [9.95, 7.59, 3.26], [7.19, 5.93, 3.8], [1.68, 9.32, 4.43], [3.37, 4.7, 9.69], [5.13, 9.39, 0.76], [7.34, 1.29, 1.04], [7.7, 5.69, 7.37], [10.0, 1.48, 5.03], [2.92, 5.3, 4.27], [2.33, 9.91, 10.07], [7.67, 9.52, 3.78], [2.66, 2.51, 5.9]]}}, "density": {"method": "The volume that VASP's r²SCAN+rVV10 gave after the learned potential's quench.", "known_error": "It was 4% from the measured density (root mean square) in 45 oxide glasses and dense films.", "g_per_cm3": 5.04}, "thermal_conductivity": {"method": "Calculated by the harmonic theory of Allen and Feldman, in r²SCAN+rVV10 without spin, by our plane-wave PAW DFT code. That relaxed the cell's atoms again at its volume, to 0.003 eV/Å, and found its force constants by perturbation theory, at 500 eV and Γ. They were interpolated to 4×4×4 wavevectors, with the long-ranged forces of the Born charges. A mode's diffusivity sums its couplings to the others by the heat flux, and we gave that sum's delta function a Gaussian's standard deviation of 1.3 meV, which is four spacings of the lower half of the modes. The modes have Bose–Einstein statistics, and the structure is frozen at every temperature. Anharmonicity, the long free paths of sound waves, any electrons' heat and a film's interfaces are left out.", "known_error": "It usually reads low, and it failed its check on films. For about 55 bulk oxide glasses at room temperature, it gave a median 0.8 of the measured value, and 0.65 to 1.1 for eight in ten. About a quarter of those were measured as diffusivities, which we multiplied by our own heat capacities. For 19 oxide and nitride films the median was 0.8 too, but that range was 0.5 to 1.6, and it predicted the changes between one laboratory's films no better than assuming none. In–Zn and In–Ga–Zn oxides read 0.45 to 0.75, and no oxide of Hf or Zr could be checked. Other temperatures are nearly unchecked, and the cold values can be much lower still, as Si₃N₄'s was at 100 K.", "at_300_k_w_per_m_k": 1.13, "along_x_y_and_z_at_300_k_w_per_m_k": [1.1, 1.14, 1.16], "by_temperature_w_per_m_k": {"100 K": 0.435, "150 K": 0.686, "200 K": 0.882, "250 K": 1.03, "300 K": 1.13, "400 K": 1.27, "500 K": 1.35, "600 K": 1.4}}, "dielectric_response": {"method": "Perturbation theory in r²SCAN+rVV10 by our DFT code, on a shifted 2×2×2 mesh, with the ions' part from the harmonic modes at Γ. One soft mode can dominate that part in a cell.", "known_error": "These weren't themselves checked against measurements. In 356 oxide cells both constants were a median 2% above those of a method in VASP, whose static constant erred by about 25% against measured oxides. That one was 1.6 to 1.8 times too high for five of nine films with much La or Zr, and only 0.4 to 0.6 of the four highest measured constants, those of Nb₂O₅, SrTa₂O₆, LaLuO₃ and a bismuth borate.", "electronic_dielectric_constant": 4.24, "static_dielectric_constant": 17.2, "mean_born_charges_e": {"Al": 3.09, "Hf": 5.05, "O": -2.28, "Ti": 4.7}}, "notes_on_the_results": {"remarks": ["1 of the 6 melts showed Bragg peaks at first, and ended amorphous only when cooled again, faster."]}, "run_times": ["r²SCAN+rVV10 relaxation, perturbation theory with a field and Allen–Feldman sums in our DFT code (100 atoms): 673 s on 16 vCPUs (AMD EPYC)."]}